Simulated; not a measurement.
{"formula": "BaBiRuO6", "space_group": "P312", "property": "band gap and magnetic moments under pressure", "method": {"name": "r²SCAN, from cells of slightly less and more volume with the shape and atoms relaxed, at 0 K", "program": "dft", "known_error": "In our tests of r²SCAN on nine mostly stiff crystals without moments, the gap's dE/d ln V was on average 1.0 eV from the measured one and its dE/dP 7 meV per GPa, though a soft crystal's error per GPa can be many times that, and those tests say nothing of a magnet's slopes."}, "notes": ["The slopes leave out spin–orbit coupling, which can change them.", "The remaining notes are on the crystal's structure and ground state.", "The magnetic orders were compared without spin–orbit coupling, which is strong on Ru, and can change which is lowest.", "r²SCAN can choose the wrong magnetic order, or give one to a crystal that really has none."], "caution": "Some of these results are doubtful; see the notes after them.", "values": {"gap_slope_with_pressure_meV_per_GPa": 2.0, "gap_slope_with_log_volume_eV": -0.16, "least_direct_gap_slope_with_log_volume_eV": -0.21, "log_moment_slope_with_log_volume": 0.02, "hydrostatic_bulk_modulus_GPa": 79.1}, "structure": {"cell": {"a": 5.432, "c": 5.736}, "sites": [["Ba", "1a", 0, 0, 0], ["Bi", "1d", "1/3", "2/3", 0.5], ["Ru", "1f", "2/3", "1/3", 0.5], ["O", "6l", 0.3918, 0.0242, 0.6959]], "relaxed_in": "r²SCAN", "starting_structure": "a calculated one from the Alexandria database"}, "ground_state": {"method": "r²SCAN", "program": "dft", "energy_above_hull_meV_per_atom": 12, "band_gap_eV": 0.95, "band_gap_with_spin_orbit_eV": 0.94, "magnetic_order": "antiferromagnetic"}, "notes_on_the_results": {"notes": ["With 2% less and more volume (steps of 0.02 in ln V), and the shape and atoms relaxed, in the same magnetic order, the pressure changes by +1.65 and −1.52 GPa, which is a bulk modulus of 79.1 GPa. Each 1% of volume changes a by 0.17% and c by 0.67%.", "The r²SCAN gap changes by +2 meV when squeezed and by −5 meV when stretched, so dE/d ln V is −0.16 eV and dE/dP is 2.0 meV per GPa. The two sides differ, so that slope is rough.", "The least direct gap changes by +3 meV when squeezed and by −6 meV when stretched, so its dE/d ln V is −0.21 eV and its dE/dP is 2.6 meV per GPa. The two sides differ, so that slope is rough.", "The integral of the spin density's size, which is 0.32 μB per atom, changes by −0.05% when squeezed and by +0.04% when stretched, so d ln m/d ln V is 0.02.", "A slope of under 1 eV in the volume is within the method's error, so even its sign is unsure.", "The remaining notes are on the crystal's structure and ground state.", "A non-collinear magnetic order, of which none was calculated, is likely to be lower.", "In its magnetic order, a distortion shifts atoms by up to 0.01 Å, which is averaged out in the structure that is given.", "Without a U, the gap in r²SCAN of a compound with moments on an open d shell can be several times too narrow."]}, "run_times": {"this_property": ["r²SCAN relaxation in a fixed cell, 7 runs (36 atoms, 75 k-points, spin-polarised): from 80 s (3 steps) to 2.4 min (6 steps) on 16 vCPUs (AMD EPYC), summing to 13 min.", "r²SCAN single point with band energies, 3 runs (36 atoms, 75 k-points, bands at 41 k-points, spin-polarised): 80 s to 1.8 min each on 16 vCPUs (AMD EPYC), summing to 4.8 min.", "Together these used 4.7 vCPU-hours."]}}